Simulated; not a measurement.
{"formula": "SrCd2Sb2", "space_group": "P-3m1", "property": "an insulator's quasiparticle gap, as photoemission measures it", "method": {"name": "G₀W₀, starting from the crystal as relaxed in r²SCAN+rVV10", "program": "dft", "settings": {"start": "r²SCAN"}, "as_run": ["G₀W₀ from r²SCAN, by the DFT code, on the structure that r²SCAN+rVV10 relaxed in the DFT code, with the screening's full dependence on frequency and without spin–orbit coupling or phonons."], "by_quantity": ["band gap, least direct gap: G₀W₀ from r²SCAN"], "in_general": "One step of many-body perturbation theory corrects a starting functional's band edges for screened exchange and correlation. Excitons, phonons and spin–orbit coupling, which usually lower absorption edges, are left out. Started from r²SCAN it averaged 0.1 eV above 24 simple solids' measured gaps, and started from HSE06 0.3, scattering by 0.2. From r²SCAN, shallow filled d levels left gaps too narrow, by 1.4 eV in CuCl and 0.5 in ZnO, probably partly because our basis is incomplete. The DFT code calculates the quasiparticle levels. Our own scripts extrapolate them in plane waves and k-points, interpolate the corrections onto the crystal's denser bands, and for heavy atoms may estimate spin–orbit coupling from its effect in r²SCAN."}, "notes": ["G₀W₀ from r²SCAN, by the DFT code, on the structure that r²SCAN+rVV10 relaxed in the DFT code, with the screening's full dependence on frequency and without spin–orbit coupling or phonons."], "caution": "Some of these results are doubtful; see the notes after them.", "structure": {"cell": {"a": 4.723, "c": 7.816}, "sites": [["Sr", "1a", 0, 0, 0], ["Cd", "2d", "1/3", "2/3", 0.3691], ["Sb", "2d", "1/3", "2/3", 0.7496]], "relaxed_in": "r²SCAN+rVV10", "starting_structure": "a measured one from the Crystallography Open Database"}, "values": {"band_gap_by_G₀W₀_from_r²SCAN_in_eV": 0.68, "least_direct_gap_by_G₀W₀_from_r²SCAN_in_eV": 0.73, "excess_of_the_least_direct_gap_over_the_band_gap_by_G₀W₀_from_r²SCAN_in_eV": 0.05}, "notes_on_the_results": {"notes": ["Band gap by G₀W₀: 0.68 eV, indirect, from Γ to a point near k = (0, 0, 0.18). At their nearest, the two edges' k-points lie 0.15 Å⁻¹ apart. The least direct gap is 0.73 eV, at Γ. Here k is in the reciprocal axes of the conventional cell.", "In r²SCAN without rVV10, G₀W₀'s two edge states lie 0.39 eV apart. With bare exact exchange in place of r²SCAN's exchange and correlation they would lie 4.7 eV apart, so screening takes back 4.0 eV. The quasiparticles' weights Z are 0.76 at the top and 0.77 at the bottom.", "Convergence: 108 k-points, with the screening and the empty bands cut off at 100 eV, give an unconverged 0.66 eV. Extrapolating the mesh, from 64 and 108 points, changes that by +0.04 eV. Extrapolating the basis, by runs with harder PAW files and cutoffs of up to 260 eV on a coarser mesh, and by a remainder that is fitted to higher cutoffs in small cells, changes it by −0.02 eV. An edge lies between the mesh's points, where the correction is interpolated. The numerical error is about ±0.07 eV, mostly from the basis.", "Spin–orbit coupling narrows r²SCAN's gap by 0.21 eV, and with its effect on each edge G₀W₀ would give about 0.47 eV."], "on_the_method": {"caveats": ["An edge lies between the mesh's points, where the correction is interpolated. The numerical error is about ±0.07 eV, mostly from the basis."], "uncertainty_of_the_calculation": {"band gap": "0.07 eV"}}}, "run_times": {"this_calculation": ["G₀W₀@r²SCAN quasiparticle energies with their ground state, 5 runs (5 atoms): from 8 s (4 k-points, 383 bands, 100 eV screening cutoff) to 35 s (4 k-points, 1,484 bands, 260 eV screening cutoff) on 4 vCPUs (Intel Xeon), summing to 1.7 min.", "G₀W₀@r²SCAN quasiparticle energies with their ground state (5 atoms, 108 k-points, 383 bands, 100 eV screening cutoff): 21 s on 16 vCPUs (Intel Xeon).", "r²SCAN+rVV10 single point with band energies, 2 runs (5 atoms, 196 k-points): 10 s (bands at 3 k-points) and 13 s (bands at 25 k-points) on 4 vCPUs (Intel Xeon).", "r²SCAN single point, 2 runs (5 atoms): 5 s (75 k-points) and 6 s (288 k-points) on 4 vCPUs (AMD EPYC).", "r²SCAN single point with band energies, 7 runs (5 atoms): from 6 s (196 k-points, bands at 18 k-points) to 13 s (196 k-points, bands at 117 k-points) on 4 vCPUs, summing to 56 s.", "r²SCAN+SOC single point with band energies (5 atoms, 144 k-points, with a search for the band edges over many further k-points): 14 s on 16 vCPUs (Intel Xeon).", "r²SCAN+SOC single point with band energies (5 atoms, 144 k-points, bands at 8 k-points): 21 s on 4 vCPUs (Intel Xeon).", "Together these used 23 vCPU-minutes."]}}